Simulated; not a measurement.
{"material": "amorphous SiO₂/largely crystalline HfO₂ with an oxide layer of 75% Lu and 25% Ti", "family": "dipole layers between amorphous silica and largely crystalline hafnia", "design": {"dopant": "Lu", "codopant": "Ti", "share": 25}, "added_cations_1e14_per_cm2": {"Lu": 5.44, "Ti": 1.81}, "method": "Learned potentials made this structure. NEP89 quenched the two films, and PET-MAD relaxed them, and then, with every mass set to 25 u, melted the middle of the stack at 5000 K, held it at 3200 K for 4.5 ps, cooled it to 1400 K in 9 ps and then to 100 K, and relaxed it. r²SCAN at 500 eV (PAW, Γ point, dipole correction) then relaxed it for up to 12 steps, towards 0.12 eV/Å. Atoms tagged 0 stayed where the potentials put them, and those tagged 2 moved as one body. The undoped stacks' and crystalline oxides' values were calculated beforehand in the DFT code, with the same PAW files. A threshold shift is the vacuum step of a blank, which is the same stack with a layer of HfO₂, less this stack's.", "check_against_measurements": "This method missed its check: for six elements, differences between mean shifts were 0.32 V off, where 0.25 was allowed and predicting no change gives 0.44. That supports a large change's direction, and not its size. The other quantities are unchecked. No measured shift was compared for Lu. Measured with Ti alone, in other stacks: about +0.25 V for 1 nm of its oxide (Maeng et al., Applied Physics Letters 96, 082905, 2010).", "limits": "There is no silicon channel, gate metal or fixed charge, and the layer was put at the interface by hand. The potentials have no explicit long-range electrostatics. PET-MAD's energies favour large dipoles more than r²SCAN's do, so it probably exaggerates differences between layers. The slab's free faces can set its gap. The melt's height is fixed by an assumed volume for each oxide, which the added thickness mostly repeats.", "note": "This is one small glass. Its step scatters from glass to glass by 0.6 to 1.2 V, depending on the layer, so only the mean of many is a prediction. A state's shares are as the DFT code divides it among the atoms, and another division would give other shares.", "zero_of_the_shifts": "The blank only adds HfO₂ to HfO₂, which should shift nothing, yet its vacuum step lies 0.26 ± 0.05 V from that of the stack with no layer, for an unknown cause. So the zero of these shifts is unsure by about that much, and those from the blank were mostly more negative than the measured ones. This layer's mean shift is negative from the blank and positive from the stack with no layer, so the calculation doesn't show which way it moves a threshold.", "threshold_shift_of_all_cells_V": {"mean": -0.221, "standard_error": 0.071, "cells": 128, "mean_from_the_stack_with_no_layer": 0.044}, "r2SCAN": {"vacuum_step_hafnia_less_silica_eV": -0.279, "slab_gap_eV": 3.438, "highest_filled_state_shares": {"O": 0.94, "Si": 0.0, "Hf": 0.04, "Lu": 0.01, "Ti": 0.01}, "lowest_empty_state_shares": {"O": 0.23, "Si": 0.0, "Hf": 0.05, "Lu": 0.02, "Ti": 0.7}, "threshold_shift_V": -0.719, "largest_force_left_eV_per_angstrom": 0.106, "dopants": {"Lu": {"effective_coordination_number": 5.29, "oxygen_bond_angstrom": 2.236, "share_of_its_oxygens_on_Si": 0.3, "share_of_its_oxygens_on_Hf": 0.8}, "Ti": {"effective_coordination_number": 3.83, "oxygen_bond_angstrom": 1.841, "share_of_its_oxygens_on_Si": 0.11, "share_of_its_oxygens_on_Hf": 0.78}}, "Si_O_Si_bridges": 43, "oxygens_on_one_Si": 10, "O_O_bonds": 0}, "structure_from_the_learned_potentials": {"cell_angstrom": [10.5, 10.5, 29.0], "elements": "O O Si Si Si Si O Si O O O Si O O O O O O O O Si Si Si Si O O O O O O O Si O O O O O O Si O Si O O O Si Si Si Si O O Si Si Si O O O Si O O O O O O Si Si Si O O O O O O Hf O O O Hf O Hf O O Hf Hf O Hf O O O O Hf O Hf Hf O O O O O O O O O O O O O O O O Hf O O Hf Hf O Hf O O O O Hf Hf Hf O Hf Hf Hf Hf O O O O O O Hf O O O O Hf Hf O O Hf O O O Lu Ti O Lu Lu Lu O O Lu O O O O O Ti O O Lu", "tags": "010000111110011101010010010000100010011011011011111011111011000100110000112111222221222122211122112221212111111212222112121212211211222112112121111111111111111111111", "positions_angstrom": [[1.488, 1.186, 7.032], [3.521, 1.451, 10.018], [5.208, 3.607, 6.376], [2.001, 6.512, 8.596], [0.108, 1.765, 7.726], [2.524, 10.424, 6.806], [8.076, 5.076, 11.707], [9.299, 5.724, 12.53], [3.47, 3.532, 14.551], [4.294, 8.433, 12.819], [2.107, 2.252, 12.477], [10.142, 4.735, 8.026], [2.964, 9.984, 8.324], [10.175, 9.245, 10.101], [4.514, 9.591, 10.39], [1.405, 2.296, 15.237], [0.076, 7.246, 5.232], [7.9, 8.863, 11.278], [6.92, 10.474, 6.244], [10.157, 8.922, 12.693], [5.449, 0.636, 6.578], [6.545, 5.991, 6.517], [2.641, 5.883, 16.464], [3.738, 6.014, 6.24], [5.057, 3.62, 7.992], [6.237, 1.826, 13.633], [7.717, 6.801, 5.761], [5.443, 2.107, 5.899], [2.614, 6.814, 5.408], [1.752, 9.341, 5.874], [2.122, 6.978, 10.156], [5.653, 4.68, 9.055], [9.348, 0.839, 7.217], [1.266, 7.563, 7.6], [1.634, 10.089, 14.109], [9.539, 5.99, 7.205], [3.376, 6.123, 7.825], [2.43, 4.905, 11.709], [8.537, 8.601, 12.793], [9.103, 8.836, 6.347], [3.682, 9.475, 11.808], [0.205, 1.787, 9.332], [10.342, 3.314, 7.246], [2.062, 9.406, 11.427], [8.225, 4.059, 10.473], [9.23, 7.217, 6.161], [3.41, 1.848, 11.585], [4.063, 4.758, 11.532], [4.525, 5.224, 10.072], [9.082, 4.526, 9.212], [9.724, 1.548, 10.602], [4.172, 0.146, 9.203], [1.577, 6.359, 11.577], [9.103, 2.894, 11.19], [10.496, 5.975, 11.439], [8.538, 7.012, 13.124], [0.474, 9.68, 11.493], [7.96, 9.428, 8.441], [8.419, 0.694, 10.188], [6.718, 3.821, 9.954], [6.523, 4.466, 5.95], [3.907, 4.44, 5.813], [3.986, 0.092, 6.058], [8.556, 9.595, 9.956], [1.427, 7.761, 5.984], [8.323, 10.082, 7.015], [3.863, 0.988, 15.288], [0.105, 0.754, 11.692], [5.176, 6.732, 6.05], [1.083, 5.178, 8.636], [6.45, 5.825, 8.168], [5.37, 0.556, 8.197], [3.135, 2.578, 16.713], [2.201, 4.892, 19.999], [7.63, 4.438, 21.946], [9.922, 7.754, 15.648], [4.23, 8.568, 17.351], [8.941, 10.128, 19.981], [7.631, 8.219, 23.325], [0.635, 6.972, 21.743], [4.13, 4.444, 21.955], [5.881, 5.554, 22.229], [4.128, 8.222, 23.33], [9.248, 5.903, 20.086], [5.881, 0.31, 22.237], [0.63, 4.443, 21.955], [9.38, 1.673, 23.717], [6.18, 5.153, 14.79], [2.379, 1.678, 23.725], [4.13, 2.974, 23.349], [5.88, 1.675, 23.715], [1.477, 9.923, 18.299], [8.792, 8.132, 19.9], [1.497, 2.997, 17.952], [2.38, 9.37, 23.762], [2.38, 4.122, 23.768], [7.789, 10.433, 16.553], [4.685, 6.845, 18.19], [9.377, 4.118, 23.767], [0.633, 9.697, 21.945], [4.123, 1.725, 21.762], [7.843, 6.334, 16.252], [2.379, 6.928, 23.708], [5.99, 0.389, 20.08], [7.629, 1.72, 21.76], [5.818, 2.868, 15.949], [10.19, 5.23, 17.69], [2.016, 6.569, 17.765], [7.764, 8.438, 18.293], [5.342, 3.505, 13.945], [2.844, 0.827, 17.6], [4.118, 6.973, 21.744], [7.444, 0.217, 18.61], [0.632, 8.22, 23.33], [5.882, 9.366, 23.757], [2.38, 0.316, 22.243], [7.63, 9.693, 21.939], [3.424, 9.307, 19.059], [5.394, 10.414, 17.661], [4.129, 9.697, 21.945], [4.165, 0.773, 19.246], [0.63, 2.973, 23.349], [4.626, 4.972, 18.831], [9.382, 6.923, 23.697], [1.37, 2.902, 19.959], [9.38, 5.554, 22.229], [2.38, 5.56, 22.234], [9.691, 5.688, 15.855], [10.001, 3.201, 19.607], [5.883, 4.12, 23.768], [10.486, 0.492, 17.709], [2.18, 0.895, 20.043], [5.878, 6.926, 23.695], [0.632, 1.725, 21.762], [7.63, 2.971, 23.345], [0.16, 8.107, 19.112], [7.904, 2.129, 18.455], [9.379, 9.363, 23.755], [8.697, 3.784, 16.058], [7.903, 8.44, 16.102], [9.382, 0.31, 22.238], [3.829, 0.518, 12.463], [7.629, 6.967, 21.741], [0.664, 6.109, 19.157], [1.797, 7.018, 13.001], [7.767, 9.194, 14.068], [9.943, 4.932, 13.793], [9.914, 2.475, 17.472], [2.439, 1.104, 14.181], [3.464, 6.999, 15.563], [1.529, 3.992, 13.808], [1.405, 8.164, 14.824], [6.056, 0.685, 15.386], [3.573, 4.653, 16.936], [5.971, 5.069, 20.243], [7.818, 3.953, 19.684], [5.82, 8.467, 15.797], [6.469, 4.554, 17.988], [4.405, 3.15, 11.784], [4.855, 5.404, 12.739], [4.174, 2.803, 18.66], [6.971, 4.367, 16.281], [2.255, 8.957, 16.707], [1.392, 5.477, 15.47], [5.127, 7.067, 14.207]]}, "structure_after_r2SCAN": {"cell_angstrom": [10.5, 10.5, 29.0], "elements": "O O Si Si Si Si O Si O O O Si O O O O O O O O Si Si Si Si O O O O O O O Si O O O O O O Si O Si O O O Si Si Si Si O O Si Si Si O O O Si O O O O O O Si Si Si O O O O O O Hf O O O Hf O Hf O O Hf Hf O Hf O O O O Hf O Hf Hf O O O O O O O O O O O O O O O O Hf O O Hf Hf O Hf O O O O Hf Hf Hf O Hf Hf Hf Hf O O O O O O Hf O O O O Hf Hf O O Hf O O O Lu Ti O Lu Lu Lu O O Lu O O O O O Ti O O Lu", "tags": "010000111110011101010010010000100010011011011011111011111011000100110000112111222221222122211122112221212111111212222112121212211211222112112121111111111111111111111", "positions_angstrom": [[1.488, 1.186, 7.032], [3.55, 1.481, 9.98], [5.208, 3.607, 6.376], [2.001, 6.512, 8.596], [0.108, 1.765, 7.726], [2.524, 10.424, 6.806], [8.158, 5.159, 11.68], [9.394, 5.83, 12.473], [3.654, 3.63, 14.475], [4.397, 8.528, 12.808], [2.204, 2.309, 12.44], [10.142, 4.735, 8.026], [2.964, 9.984, 8.324], [10.261, 9.35, 10.022], [4.581, 9.603, 10.362], [1.543, 2.384, 15.182], [0.076, 7.246, 5.232], [7.996, 8.858, 11.214], [6.92, 10.474, 6.244], [10.267, 8.972, 12.596], [5.449, 0.636, 6.578], [6.545, 5.991, 6.517], [2.989, 6.006, 16.284], [3.738, 6.014, 6.24], [5.057, 3.62, 7.992], [6.527, 1.994, 13.494], [7.717, 6.801, 5.761], [5.443, 2.107, 5.899], [2.614, 6.814, 5.408], [1.752, 9.341, 5.874], [2.183, 7.03, 10.117], [5.653, 4.68, 9.055], [9.348, 0.839, 7.217], [1.266, 7.563, 7.6], [1.802, 10.178, 14.013], [9.539, 5.99, 7.205], [3.376, 6.123, 7.825], [2.478, 4.993, 11.716], [8.664, 8.678, 12.719], [9.103, 8.836, 6.347], [3.766, 9.551, 11.791], [0.206, 1.829, 9.324], [10.342, 3.314, 7.246], [2.159, 9.523, 11.356], [8.237, 4.095, 10.482], [9.23, 7.217, 6.161], [3.489, 1.909, 11.54], [4.108, 4.834, 11.516], [4.522, 5.27, 10.032], [9.073, 4.529, 9.197], [9.737, 1.59, 10.605], [4.172, 0.146, 9.203], [1.636, 6.457, 11.551], [9.103, 2.928, 11.197], [10.549, 6.125, 11.356], [8.612, 7.097, 13.109], [0.568, 9.766, 11.426], [7.96, 9.428, 8.441], [8.449, 0.721, 10.172], [6.718, 3.863, 9.988], [6.523, 4.466, 5.95], [3.907, 4.44, 5.813], [3.986, 0.092, 6.058], [8.624, 9.63, 9.919], [1.427, 7.761, 5.984], [8.323, 10.082, 7.015], [4.152, 1.111, 15.085], [0.157, 0.822, 11.674], [5.176, 6.732, 6.05], [1.083, 5.178, 8.636], [6.45, 5.825, 8.168], [5.37, 0.556, 8.197], [3.682, 2.77, 16.579], [2.759, 5.187, 19.768], [8.142, 4.788, 21.736], [10.183, 7.924, 15.531], [4.602, 8.764, 17.237], [9.414, 10.386, 19.744], [8.143, 8.569, 23.115], [1.147, 7.323, 21.534], [4.642, 4.794, 21.746], [6.393, 5.905, 22.02], [4.64, 8.572, 23.121], [9.699, 6.206, 19.9], [6.393, 0.661, 22.028], [1.142, 4.793, 21.746], [9.892, 2.023, 23.508], [6.463, 5.223, 14.621], [2.891, 2.028, 23.515], [4.642, 3.324, 23.139], [6.392, 2.026, 23.506], [1.903, 10.159, 18.194], [9.234, 8.399, 19.728], [1.99, 3.275, 17.743], [2.892, 9.721, 23.552], [2.892, 4.473, 23.559], [8.152, 10.613, 16.355], [5.06, 7.053, 18.07], [9.889, 4.469, 23.557], [1.145, 10.047, 21.736], [4.635, 2.075, 21.552], [8.083, 6.48, 16.106], [2.891, 7.278, 23.499], [6.496, 0.697, 19.882], [8.141, 2.071, 21.55], [5.954, 2.977, 15.853], [10.515, 5.483, 17.539], [2.366, 6.78, 17.536], [8.175, 8.653, 18.132], [5.54, 3.603, 13.846], [3.288, 1.045, 17.456], [4.63, 7.323, 21.535], [7.918, 0.49, 18.407], [1.144, 8.571, 23.12], [6.394, 9.716, 23.547], [2.892, 0.666, 22.033], [8.142, 10.043, 21.729], [3.848, 9.524, 18.941], [5.799, 10.627, 17.501], [4.64, 10.048, 21.736], [4.634, 0.976, 19.084], [1.142, 3.324, 23.14], [4.982, 5.214, 18.776], [9.893, 7.274, 23.487], [1.912, 3.177, 19.728], [9.892, 5.904, 22.019], [2.892, 5.911, 22.024], [9.943, 5.872, 15.73], [10.543, 3.543, 19.406], [6.395, 4.47, 23.558], [10.93, 0.721, 17.559], [2.65, 1.148, 19.87], [6.39, 7.276, 23.486], [1.144, 2.076, 21.553], [8.142, 3.322, 23.136], [0.609, 8.341, 18.924], [8.438, 2.372, 18.266], [9.891, 9.714, 23.545], [9.006, 3.952, 15.925], [8.208, 8.602, 16.008], [9.894, 0.66, 22.029], [3.969, 0.599, 12.4], [8.14, 7.317, 21.532], [1.087, 6.341, 18.973], [1.887, 7.187, 12.916], [7.909, 9.365, 13.946], [10.131, 5.058, 13.69], [10.443, 2.702, 17.228], [2.598, 1.199, 14.166], [3.771, 7.123, 15.366], [1.666, 4.04, 13.789], [1.721, 8.278, 14.794], [6.366, 0.728, 15.179], [4.003, 4.873, 16.809], [6.482, 5.426, 20.025], [8.326, 4.241, 19.473], [6.114, 8.644, 15.672], [6.804, 4.655, 17.833], [4.466, 3.225, 11.727], [4.958, 5.498, 12.67], [4.58, 3.025, 18.562], [7.259, 4.471, 16.141], [2.654, 9.176, 16.592], [1.688, 5.583, 15.355], [5.467, 7.193, 14.082]]}, "run_times": ["melt and quench of 2 cells with the learned potential PET-MAD, 64 runs (165 atoms): 2,186 to 5,502 s each on 4 vCPUs (AMD EPYC, Intel Xeon).", "r²SCAN relaxation, 128 runs (165 atoms): 105 to 862 s each on 16 vCPUs (AMD EPYC, Intel Xeon).", "HSE06 single point, 4 runs (165 atoms): 472 to 562 s each on 16 vCPUs (AMD EPYC)."]}